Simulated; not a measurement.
{"series": "A molecule parts over two of the surface's atoms (the etchant: HX; the proton's relay: none; the surface: bare amorphous InGaZnO₄; the earlier steps: 1 × HX on one Zn; the atoms to which its halves are drawn: Zn and O)", "what_changes": "the halogen X", "about": "These values are gathered from the members' own records, and the series may have further members that aren't given here. A pair of members is compared in the methods that have both. The methods disagree on it if two put it in opposite orders, each by more than any stated margin, and it's otherwise too close to tell if one is within that margin. Signs are counted likewise. A percentage is null where the mean size is within the margin. Agreement between methods doesn't show that they're right.", "quantities": [{"quantity": "the barrier from the lowest earlier minimum on the surface to the saddle, in eV"}, {"quantity": "the largest rise on the whole way from the reactants to the products, any desorption included, in eV"}, {"quantity": "the saddle's energy from the gas, in eV", "methods_and_checks": ["Plane-wave PAW DFT on slabs in VASP 6.6.1, with no zero-point terms. A learned potential proposed the structures, r²SCAN+rVV10 converged them, and any other method is a single point on those. This sort of step hasn't been checked against measurements. Where 17 saddles from the same search were set against experiments, mostly for small molecules on silicon and metals, r²SCAN+rVV10's energy from the gas was off by 0.38 eV on average (70% of their mean size), and too low in 16. These checks, and any counts of repeated searches, are from calculations in our DFT code, another code. The quickest 26 of 28 steps that were searched afresh in both codes had the same sort of outcome, though in one a search found only a part of the path. Their r²SCAN+rVV10 barriers and other energies differed by a mean 0.018 eV (under 2%), and by at most 0.05 eV but for two reaction energies (0.13 and 0.28 eV), whose searches probably found different products. The other 2 weren't compared. RPBE has no dispersion term, so can put a state that dispersion binds, as it does a large adsorbed molecule, far too high. The methods' agreement is therefore also counted without it."]}, {"quantity": "the adsorption energy, in eV"}, {"quantity": "the reaction energy, in eV", "methods_and_checks": ["Plane-wave PAW DFT on slabs in VASP 6.6.1, with no zero-point terms. A learned potential proposed the structures, r²SCAN+rVV10 converged them, and any other method is a single point on those. This sort of step hasn't been checked against measurements. Where 17 saddles from the same search were set against experiments, mostly for small molecules on silicon and metals, r²SCAN+rVV10's energy from the gas was off by 0.38 eV on average (70% of their mean size), and too low in 16. These checks, and any counts of repeated searches, are from calculations in our DFT code, another code. The quickest 26 of 28 steps that were searched afresh in both codes had the same sort of outcome, though in one a search found only a part of the path. Their r²SCAN+rVV10 barriers and other energies differed by a mean 0.018 eV (under 2%), and by at most 0.05 eV but for two reaction energies (0.13 and 0.28 eV), whose searches probably found different products. The other 2 weren't compared. RPBE has no dispersion term, so can put a state that dispersion binds, as it does a large adsorbed molecule, far too high. The methods' agreement is therefore also counted without it."], "agreement": {"margin": 0.03, "all methods but RPBE": {"on_each_pair's_order": {"agree": 1, "disagree": 0, "too_close_to_tell": 2}}, "all methods": {"on_each_pair's_order": {"agree": 1, "disagree": 1, "too_close_to_tell": 1}}, "HSE06-D3(BJ) against r²SCAN+rVV10": {"on_each_pair's_order": {"agree": 1, "disagree": 0, "too_close_to_tell": 2}, "mean_difference": 0.0667, "mean_absolute_difference_as_percent_of_the_mean_size": 5.9}, "rev-vdW-DF2 against r²SCAN+rVV10": {"on_each_pair's_order": {"agree": 2, "disagree": 0, "too_close_to_tell": 1}, "mean_difference": 0.223, "mean_absolute_difference_as_percent_of_the_mean_size": 16.3}, "RPBE against r²SCAN+rVV10": {"on_each_pair's_order": {"agree": 2, "disagree": 0, "too_close_to_tell": 1}, "mean_difference": 0.677, "mean_absolute_difference_as_percent_of_the_mean_size": 49.5}}}]}